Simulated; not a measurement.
{"formula": "Ba6Ge2NF", "space_group": "P2_1/c", "property": "electric field gradients and quadrupole couplings", "method": {"name": "r²SCAN+rVV10", "program": "dft", "known_error": "In our tests on 74 crystals, 83 quadrupole couplings of various elements lay typically 10% from the measured ones, and within 25% four times in five, though small ones can be far off."}, "notes": ["The gradients are for atoms at rest. Vzz is the tensor's principal value of largest size. A coupling is the size of eQVzz/h, for the isotope's tabulated quadrupole moment Q (Stone, IAEA, INDC(NDS)-0833, 2021). A site's number counts its element's sites in the structure's order."], "caution": "Some of these results are doubtful; see the notes after them.", "values": {"sites": {"Ba1": {"Vzz_1e21_V_per_m2": -9.58, "asymmetry": 0.89, "isotope": "137Ba", "quadrupole_coupling_size_MHz": 54.7, "highest_NQR_line_MHz": 30.8}, "Ba2": {"Vzz_1e21_V_per_m2": -7.79, "asymmetry": 0.96, "isotope": "137Ba", "quadrupole_coupling_size_MHz": 44.5, "highest_NQR_line_MHz": 25.4}, "Ba3": {"Vzz_1e21_V_per_m2": -8.76, "asymmetry": 0.81, "isotope": "137Ba", "quadrupole_coupling_size_MHz": 50.0, "highest_NQR_line_MHz": 27.6}, "Ge": {"Vzz_1e21_V_per_m2": 2.8, "asymmetry": 0.82, "isotope": "73Ge", "quadrupole_coupling_size_MHz": 13.3, "highest_NQR_line_MHz": 2.08}, "N": {"Vzz_1e21_V_per_m2": 0.193, "asymmetry": 0.42, "Vzz_axis": "at 49° to its shortest bond (to Ba)", "isotope": "14N", "quadrupole_coupling_size_MHz": 0.096, "highest_NQR_line_MHz": 0.082}, "F": {"Vzz_1e21_V_per_m2": 0.184, "asymmetry": 0.58}}}, "structure": {"cell": {"a": 7.577, "b": 7.711, "c": 13.216, "beta": 125.01}, "sites": [["Ba", "4e", 0.1605, 0.2179, 0.4588], ["Ba", "4e", 0.2384, 0.7038, 0.4569], ["Ba", "4e", 0.3227, 0.0188, 0.242], ["Ge", "4e", 0.2369, 0.0403, 0.7496], ["N", "2a", 0, 0, 0], ["F", "2d", 0.5, 0, 0.5]], "relaxed_in": "r²SCAN+rVV10", "starting_structure": "a calculated one from the Alexandria database"}, "ground_state": {"method": "r²SCAN+rVV10", "program": "dft", "energy_above_hull_meV_per_atom": 0, "magnetic_order": "none"}, "notes_on_the_results": {"notes": ["By Löwdin's projections, N's p orbital along the axis of Vzz holds 1.39 electrons, and the two across it 1.39 each on average. These counts move charge from anions to cations, so they compare only between sites with like neighbours, and to about 0.03 electron. In our tests an imbalance of under 0.2 electron followed the gradient poorly.", "Where the asymmetry is near 1, Vzz's sign and axis say little.", "The remaining notes are on the crystal's structure and ground state.", "At its size, the gap in r²SCAN+rVV10 is typically 20 to 40% too narrow, by our tests, and can be under half the real one."]}, "run_times": {"this_property": ["r²SCAN+rVV10 single point with electric field gradients (20 atoms, 72 k-points): 22 s on 16 vCPUs (AMD EPYC).", "r²SCAN+rVV10 single point (20 atoms, 72 k-points): 25 s on 16 vCPUs (AMD EPYC).", "Together these used 13 vCPU-minutes."]}}